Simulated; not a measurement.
{"formula": "Eu(ClO4)3", "space_group": "P6_3/m", "property": "Bader charges", "method": {"name": "r²SCAN, with Bader's analysis of the density", "program": "our DFT code", "known_error": "In our tests on over 100 crystals, our DFT code's and VASP's mean charges of an element differed by 0.01 e in the median, and by about 0.3 e at most, in perchlorates, where our DFT code's match a calculation with all the electrons."}, "notes": ["Sites are numbered by element in the order of the structure's list, and are given only where an element's atoms differ by 0.05 e or more.", "A Bader charge is not an oxidation state: in a salt it's usually smaller, and in an alloy it also counts how the atoms share the space.", "Our own script averages the atoms' charges, and gives any maximum of the density on a bond between two like atoms of a non-metal or metalloid to those atoms.", "The remaining notes are on the crystal's structure and ground state.", "r²SCAN puts Eu's filled 4f levels too high, which narrows the gap of a compound of divalent Eu or closes it, and its volume can be 5% too small. It also binds trivalent Eu too weakly, by about 0.6 eV for each Eu atom beyond its usual error, in our test against measurement.", "Beside the open 4f shell of trivalent Ce, Eu or Yb, the gap in r²SCAN usually opens at the 4f levels, and was 4 to 8 times too narrow in our tests on five oxides.", "r²SCAN can choose the wrong magnetic order, or give one to a crystal that really has none."], "caution": "The crystal's structure or ground state is in some doubt; see the notes after the results.", "values": {"mean_charges_e": {"Eu": 2.28, "Cl": 3.46, "O": -1.05}, "charges_of_unlike_sites_e": {"O1": -1.06, "O2": -1.01, "O3": -1.07}, "mean_basin_volumes_Å3": {"Eu": 14.8, "Cl": 5.2, "O": 15.1}}, "structure": {"cell": {"a": 9.317, "c": 5.79}, "sites": [["Eu", "2c", "1/3", "2/3", 0.25], ["Cl", "6h", 0.3876, 0.0945, 0.25], ["O", "6h", 0.0241, 0.4696, 0.25], ["O", "6h", 0.2134, 0.0176, 0.25], ["O", "12i", 0.2007, 0.7451, 0.5476]], "relaxed_in": "r²SCAN", "starting_structure": "a measured one from the Crystallography Open Database"}, "ground_state": {"method": "r²SCAN", "program": "our DFT code", "energy_above_hull_meV_per_atom": 124, "magnetic_order": "ferromagnetic", "kind_of_order_is_decided_in_this_method": false}, "notes_on_the_results": {"notes": ["The basins leave out 3% of the cell, where the density is under 0.001 electrons per bohr³.", "The remaining notes are on the crystal's structure and ground state.", "Learned potentials relaxed some other structures of this formula and put them higher, and DFT didn't calculate them, so one may still be lower.", "Its Eu has a moment of about 6 μB, which marks it as trivalent, or nearly so. The real trivalent ion has no moment in its ground state, since its orbital moment, which is left out here, cancels its spin. r²SCAN also puts its one empty majority-spin 4f level at or just above the Fermi level, which closes any real gap or makes it far too narrow.", "The magnetic order is undecided, since the lowest states are too close to rank with confidence.", "A distortion to a lower symmetry shifts atoms by up to 0.02 Å, which is averaged out in the structure that is given."]}, "run_times": {"this_property": ["Our DFT code, r²SCAN single point with Bader charges (32 atoms, 96 k-points, spin-polarised): 87 s on 16 vCPUs (AMD EPYC)."]}}